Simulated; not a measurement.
{"formula": "Y5Ir2O12", "space_group": "C2/m", "property": "a calculation that gave no result", "of": {"calculation": "the electrons' response", "settings": {"functional": "hse06"}}, "method": {"name": "the electrons' response in HSE06, for the crystal as relaxed in r²SCAN", "program": "dft"}, "notes": ["The remaining notes are on the crystal's structure and ground state.", "The magnetic orders were compared without spin–orbit coupling, which is strong on Ir, and can change which is lowest.", "r²SCAN can choose the wrong magnetic order, or give one to a crystal that really has none."], "caution": "The crystal's structure or ground state is in some doubt; see the notes after the results.", "structure": {"cell": {"a": 12.3, "b": 5.955, "c": 7.185, "beta": 107.09}, "sites": [["Y", "2a", 0, 0, 0], ["Y", "4i", 0.3008, 0, 0.1388], ["Y", "4i", 0.3073, 0, 0.6694], ["Ir", "4h", 0, 0.2477, 0.5], ["O", "4i", 0.0001, 0, 0.32], ["O", "4i", 0.4999, 0, 0.6863], ["O", "8j", 0.152, 0.2492, 0.0735], ["O", "8j", 0.1656, 0.2655, 0.5844]], "relaxed_in": "r²SCAN", "starting_structure": "a calculated one from the Alexandria database"}, "ground_state": {"method": "r²SCAN", "program": "dft", "energy_above_hull_meV_per_atom": 9, "magnetic_order": "antiferromagnetic"}, "notes_on_the_results": {"notes": ["The electrons, or their response, did not reach self-consistency.", "The remaining notes are on the crystal's structure and ground state.", "The ground state's band edges weren't searched for again with spin–orbit coupling, so its gap with that may be too wide.", "Without a U, the gap in r²SCAN of a compound with moments on an open d shell can be several times too narrow."]}, "run_times": {"this_calculation": ["HSE06 single point (38 atoms, 18 k-points, spin-polarised): 1.7 min on 16 vCPUs (AMD EPYC).", "HSE06 DFPT permittivity and Born charges with their ground state, stopped by an error, 2 runs (38 atoms, 18 k-points, spin-polarised): 20 to 29 min each on 32 vCPUs (AMD EPYC).", "Together these used 27 vCPU-hours."]}}